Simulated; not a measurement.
{"formula": "BaGeO3", "space_group": "P2_12_12_1", "property": "barrier to an ion's migration", "of": {"ion": "Ba", "charge": 2, "mechanism": "vacancy", "path": "the easiest that leads in all three directions"}, "method": {"name": "r²SCAN in a supercell, on paths from nudged elastic bands in the learned potential PET-MAD", "program": "The DFT code, with UPET 0.3.1 and ASE 3.30 for the paths", "known_error": "For doubly charged ions in crystals without moments we have compared only four barriers with measurements, which plain r²SCAN missed by 0.1 to 0.3 eV, three of them too low."}, "notes": ["The barrier is the least energy, above the lowest form of one isolated vacancy, at which the hops that were found join into one network in three directions. The energy to make the vacancy, its binding to other defects, and zero-point motion are left out.", "The supercell has 80 atoms and repeats every 10.9 Å, with the crystal's lattice held. The vacancy is made by removing Ba²⁺, against a uniform background charge, so no polaron goes with it.", "The potential's own figures and the size corrections come from structures that the learned potential PET-MAD relaxed and DFT didn't. The potential was trained on r²SCAN, and has no notion of charge.", "Each energy has its own size correction, for the strain between the defect and its periodic copies, which the potential finds in a cell of 320 atoms. By a sum over point charges, the charge's interaction with its copies makes the barrier too high by about 0.5 eV divided by the static permittivity, which wasn't calculated.", "The search follows a limited number of forms and hops, and can miss a lower path.", "Fixed settings of the search for hops, unless a run says otherwise: BFGS relaxes the defect's forms to 0.015 eV/Å or for 150 steps, whichever comes first. Each hop is first relaxed halfway along, in up to 5 of the roomiest ways past the atoms in between. Only hops that may bear on a barrier, and a few more, get a band, by one of those ways. Another way gets one only if its middle lies below that band's top, so a lower way can be missed. A band starts with 5 to 9 images between its ends, and has springs of 1 eV/Å² and the improved tangent. FIRE moves it to 0.3 eV/Å or for 25 steps, and then, with its top image climbing and looser limits for the others, to 0.04 eV/Å or for 80 steps. A band that passes a resting place is split there. A top image that hasn't settled is then moved on its own, by BFGS. A hop is given up if its ends relax to other places, if over 0.12 eV/Å is left on its top image, or if an atom jumps over 2.2 Å between images. In a larger cell BFGS relaxes each form and saddle to 0.01 eV/Å or for 110 steps, with a saddle kept from moving along its band. Any band still running 120 minutes into the search is stopped, and so is any relaxation at 180 minutes.", "Fixed settings of DFT's correction of a hop: it takes up to 10 quasi-Newton steps, which start from the potential's force constants and move no atom over 0.2 Å. They end once the next is predicted to change the energy by under 0.02 eV, or 0.06 after the last that is allowed, and that change is added. A saddle whose first forces reach 0.15 eV/Å (rms) is also tested by a step off it, if any step is left.", "The remaining notes are on the crystal's structure and ground state.", "A real form can lie above another if it is made at high pressure or temperature. DFT can also misrank two forms, as r²SCAN puts rutile above anatase, and hcp Co above bcc.", "The gap in r²SCAN is typically 20 to 30% too narrow, by our tests."], "structure": {"cell": {"a": 4.625, "b": 5.735, "c": 12.875}, "sites": [["Ba", "4a", 0.2237, 0.1828, 0.3606], ["Ge", "4a", 0.1742, 0.8074, 0.5762], ["O", "4a", 0.2099, 0.2865, 0.9492], ["O", "4a", 0.2368, 0.1026, 0.5884], ["O", "4a", 0.2443, 0.6156, 0.6757]], "relaxed_in": "r²SCAN", "starting_structure": "a calculated one from the Materials Project"}, "values": {"barrier_in_all_three_directions_eV": 1.45, "hops_calculated_in_DFT": [{"between": "two Ba sites", "length_Å": 4.34, "saddle_above_the_lowest_form_eV": 1.45}], "neighbours_of_the_moving_ion": {"at_the_limiting_saddle": "4 O at 2.55 to 2.85 Å, 2 more O at 2.99 to 3.11 Å and 4 Ge at 3.15 to 3.54 Å", "nearest_other_atom_there": "O at 3.25 Å", "nearest_O_there_had_they_not_moved": "1.70 to 3.38 Å", "nearest_O_when_it_is_on_its_lattice_site": "7 at 2.65 to 2.99 Å"}, "size_correction_in_the_barrier_eV": 0.12, "by_the_learned_potential_alone": {"barrier_in_all_three_directions_eV": 1.54, "energies_along_the_limiting_hop_without_size_correction_eV": [0.0, 0.15, 0.48, 1.06, 1.42, 0.99, 0.37, 0.16, 0.0], "limiting_hop_bows_by_Å": 0.3}}, "ground_state": {"method": "r²SCAN", "program": "dft", "energy_above_hull_meV_per_atom": 15, "magnetic_order": "none"}, "notes_on_the_results": {"notes": ["The path also needs 1 other kind of hop, with a lower saddle, which this calculation left to the potential.", "On the potential's vacancy and saddle, r²SCAN found forces of 0.08 eV/Å (rms). Relaxing them in r²SCAN moved atoms by up to 0.06 Å. That took 1 step for the vacancy and 1 step for the saddle.", "Of 5 candidate hops, the potential has a finished band for 4. With no correction for the cell's size, it has the limiting hop's top at 1.42 eV. The lowest hops that this calculation left to the potential are one of 4.54 Å, with its top at 1.03 eV; one of 4.62 Å along a, at 1.68 eV; one of 4.78 Å, at 1.84 eV. Those with no finished band include one of 5.73 Å along b, whose roughly relaxed middle lies at 2.83 eV.", "The easiest path, which crosses the crystal along b, takes 1.01 eV, by a calculation that rests partly on structures which only the potential relaxed.", "In the supercell the potential has 1.03 eV for the saddle that limits its own easiest path, and on the same structures, with no atom moved, a second potential, PET-OMat, has 0.93 eV.", "The remaining notes are on the crystal's structure and ground state.", "The crystal lies 15 meV per atom above another structure of this formula, one from OQMD in space group C2/c."]}, "run_times": {"this_property": ["The learned potential PET-MAD, relaxations and nudged elastic bands for a vacancy's hops, then single points of the smaller cell in PET-OMat (79 atoms, at least 4 paths, minima and saddles relaxed again with 319 atoms): 9.7 min on 16 vCPUs (AMD EPYC).", "The learned potential PET-MAD, finite-difference Hessian to precondition DFT's steps, 2 runs (79 atoms): 69 to 87 s each on 4 vCPUs (AMD EPYC).", "r²SCAN single point, 4 runs (79 atoms, 1 k-point, charged cell): 29 to 39 s each on 4 vCPUs (AMD EPYC), summing to 2.1 min.", "Together these used 2.9 vCPU-hours."]}}